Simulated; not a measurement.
{"formula": "Ba2InIrO6", "space_group": "C2/m", "property": "effective masses", "method": {"name": "HSE06 without spin–orbit coupling or phonons, as the bare bands' conductivity masses, averaged over each edge's carriers at 300 K", "program": "dft", "known_error": "We have no test on magnets or on bands so narrow, and in our tests on 15 crystals without moments and with gaps over 1 eV, HSE06's electron masses were typically 10% from the measured ones, while holes' are less sure."}, "notes": ["Coordinates of k are in the reciprocal axes of the conventional cell.", "The remaining notes are on the crystal's structure and ground state.", "A real form can lie above another if it is made at high pressure or temperature. DFT can also misrank two forms, as r²SCAN puts rutile above anatase, and hcp Co above bcc.", "With spin–orbit coupling a gap in r²SCAN is usually too narrow, so it needn't be nearer the real one than the gap without.", "The magnetic orders were compared without spin–orbit coupling, which is strong on Ir, and can change which is lowest.", "r²SCAN can choose the wrong magnetic order, or give one to a crystal that really has none."], "caution": "Some of these results are doubtful; see the notes after them.", "structure": {"cell": {"a": 10.168, "b": 5.855, "c": 14.577, "beta": 90.35}, "sites": [["Ba", "4i", 0.0037, 0, 0.758], ["Ba", "4i", 0.3327, 0, 0.9085], ["Ba", "4i", 0.3412, 0, 0.5999], ["In", "2a", 0, 0, 0], ["In", "4i", 0.325, 0, 0.3513], ["Ir", "2c", 0, 0, 0.5], ["Ir", "4i", 0.3354, 0, 0.1587], ["O", "4i", 0.1304, 0, 0.3994], ["O", "4i", 0.1779, 0, 0.0791], ["O", "4i", 0.4843, 0, 0.2492], ["O", "8j", 0.0796, 0.2578, 0.9131], ["O", "8j", 0.1021, 0.2384, 0.5626], ["O", "8j", 0.2435, 0.2682, 0.7597]], "relaxed_in": "r²SCAN", "starting_structure": "a measured one from the Crystallography Open Database"}, "values": {"electron_mass_mₑ": 3.0, "electron_mass_in_the_lightest_direction_mₑ": 1.3, "electron_mass_in_the_heaviest_direction_mₑ": "over 50", "electron_density_of_states_mass_mₑ": 2.3, "effective_density_of_conduction_states_at_300_K_per_cm3": 8.9e+19, "hole_mass_mₑ": 8.8, "hole_mass_in_the_lightest_direction_mₑ": 7.2, "hole_mass_in_the_heaviest_direction_mₑ": 11, "hole_density_of_states_mass_mₑ": 6.3, "effective_density_of_valence_states_at_300_K_per_cm3": 4e+20}, "ground_state": {"method": "r²SCAN", "program": "dft", "energy_above_hull_meV_per_atom": 16, "magnetic_order": "ferromagnetic"}, "notes_on_the_results": {"notes": ["Electrons at 300 K, from the DFT code's levels in HSE06, without spin–orbit coupling, which isn't set up here for magnets. The sums are on a k-mesh of 864 points, which is filled where there are carriers. HSE06's levels were found at 347 distinct points, and give a gap of 1.20 eV. Of the electrons, 80% lie in one valley at the zone-boundary point k = (1, 0, 0) and 20% in valleys at the zone-boundary point k = (0.5, 0.5, −0.5), 0.06 eV further from the gap.", "Over all their valleys, the conductivity mass is 1.26 mₑ along b, 5.11 along a and 55 along c, with a harmonic mean of 2.98. The density-of-states mass is 2.32 mₑ, and so the complexity factor is 0.7, which is that mass over the conductivity mass's harmonic mean in all three directions, both unrounded, to the power 3/2. Among the calculated states within 0.1 eV of the edge and the valleys within 0.2 eV, the next band of its spin lies at least 0.09 eV higher at the same wavevector.", "A mass over 50 mₑ is only rough.", "HSE06 can misplace one valley against another by 0.1 eV. The assured values, the least that are left with any one moved that far, though none beyond 0.2 eV is moved towards the edge, are 2.01 mₑ for the density-of-states mass and 0.6 for the complexity factor. With such a move either way, of the farther valleys too, or with none, the conductivity mass is estimated at 1.08 to 3.34 mₑ in whichever direction is then lightest, and 13.7 to 310 in the heaviest.", "The electrons' edge is of the minority spin. The density-of-states mass is that of one band with both spins which would hold as many carriers. The masses are averaged over any magnetic domains, with the moments held in their order, which a real crystal may have lost at 300 K.", "Holes at 300 K, from the DFT code's levels in HSE06, without spin–orbit coupling, which isn't set up here for magnets. The sums are on a k-mesh of 576 points, which is filled where there are carriers. HSE06's levels were found at 207 distinct points, and give a gap of 1.20 eV. The holes lie in one valley that takes in k = (0.79, 0.04, 0.43) and the points equivalent to it.", "Over all their valleys, the conductivity mass is 7.22 mₑ at 3° from a, 8.91 along b and 11.2 at 3° from the normal to the ab plane, with a harmonic mean of 8.82. The density-of-states mass is 6.32 mₑ, and so the complexity factor is 0.6, which is that mass over the conductivity mass's harmonic mean in all three directions, both unrounded, to the power 3/2. Somewhere among the calculated states within 0.1 eV of the edge, the band meets the next of its spin.", "The holes' edge is of the minority spin. The density-of-states mass is that of one band with both spins which would hold as many carriers. The masses are averaged over any magnetic domains, with the moments held in their order, which a real crystal may have lost at 300 K.", "Spin–orbit coupling, which is left out, takes much of r²SCAN's gap, so the real masses may be far from these, and even several times lighter.", "HSE06 can hold up moments and open a false gap in a compound of a 4d or 5d metal that is really a metal, as many ruthenates and molybdates are.", "Real carriers in bands so narrow often hop as small polarons, which are left out.", "The remaining notes are on the crystal's structure and ground state.", "The crystal's relaxation began in space group P-3m1 with 30 atoms in the primitive cell, and didn't keep that symmetry.", "The crystal lies 16 meV per atom above another structure of this formula, one from Alexandria in space group Fm-3m.", "Without a U, the gap in r²SCAN of a compound with moments on an open d shell can be several times too narrow.", "By the formula's charges, its Ir has four 5d electrons, and in an octahedron spin–orbit coupling usually leaves such an ion with no moment (J = 0). So the real crystal may well have no moments on Ir, and no order of them. In our tests K₂OsBr₆ and Ba₂YIrO₆ kept their moments even with the coupling, though both are really non-magnetic (Warzanowski et al., doi:10.1103/PhysRevB.108.125120, 2023; and Hammerath et al., arXiv:1707.06027, 2017)."]}, "run_times": {"this_property": ["HSE06 single point with band energies, 77 runs (30 atoms, 24 k-points, spin-polarised): from 94 s (bands at 3 k-points) to 3.8 min (bands at 8 k-points) on 16 vCPUs, summing to 3.4 h."]}}